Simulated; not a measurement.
{"formula": "Ba3CaS4", "space_group": "P4/mmm", "property": "effective masses", "method": {"name": "r²SCAN+rVV10 without spin–orbit coupling or phonons, as the bare bands' conductivity masses, averaged over each edge's carriers at 300 K", "program": "The DFT code and BoltzTraP2 26.3.1", "known_error": "In our tests against HSE06 with spin–orbit coupling, r²SCAN's mean masses were 8% off for the electrons of 12 semiconductors and 13% off for the holes of nine, which were mostly too light."}, "notes": ["A carrier's mass is the harmonic mean over directions.", "The distance to the next band is the least at one k-point, among the states within 0.1 eV of the edge.", "The remaining notes are on the crystal's structure and ground state.", "The gap in r²SCAN+rVV10 is typically 20 to 30% too narrow, by our tests."], "values": {"electron_mass_mₑ": 0.48, "electron_masses_by_direction_mₑ": {"in the ab plane": 0.35, "along c": 1.6}, "electron_density_of_states_mass_mₑ": 0.7, "effective_density_of_conduction_states_at_300_K_per_cm3": 1.5e+19, "conduction_bottom_at": "Γ", "distance_to_the_next_conduction_band_eV": 0.0, "hole_mass_mₑ": 0.91, "hole_masses_by_direction_mₑ": {"in the ab plane": 1.0, "along c": 0.75}, "hole_density_of_states_mass_mₑ": 3.0, "effective_density_of_valence_states_at_300_K_per_cm3": 1.3e+20, "valence_top_at": "Γ", "distance_to_the_next_valence_band_eV": 0.0}, "structure": {"cell": {"a": 4.431, "c": 12.433}, "sites": [["Ba", "1a", 0, 0, 0], ["Ba", "2h", 0.5, 0.5, 0.2573], ["Ca", "1b", 0, 0, 0.5], ["S", "1c", 0.5, 0.5, 0], ["S", "1d", 0.5, 0.5, 0.5], ["S", "2g", 0, 0, 0.2651]], "relaxed_in": "r²SCAN+rVV10", "starting_structure": "a calculated one from the Open Quantum Materials Database"}, "ground_state": {"method": "r²SCAN+rVV10", "program": "dft", "energy_above_hull_meV_per_atom": 70, "magnetic_order": "none"}, "notes_on_the_results": {"notes": ["Three bands meet at the valence top, to within 5 meV.", "The remaining notes are on the crystal's structure and ground state.", "The crystal's relaxation began in space group Pmm2 with 8 atoms in the primitive cell, and ended within 0.03 Å of the higher symmetry of space group P4/mmm."]}, "run_times": {"this_property": ["r²SCAN+rVV10 single point with band energies (8 atoms, 36 k-points, bands at 54 k-points): 18 s on 4 vCPUs (AMD EPYC).", "r²SCAN+rVV10 single point with band energies, 5 runs (8 atoms, 36 k-points): from 9 s (bands at 251 k-points) to 17 s (bands at 320 k-points) on 16 vCPUs, summing to 70 s.", "BoltzTraP2, band interpolation and Boltzmann transport (8 atoms, 11 bands, 786 irreducible k-points): 20 s on 4 vCPUs (AMD EPYC).", "Together these used 21 vCPU-minutes."]}}